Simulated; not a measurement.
{"formula": "SbF3", "space_group": "Ama2", "property": "relaxed structure and ground state", "method": {"name": "PBE", "program": "dft", "in_general": "The crystal is relaxed with density functional theory in a plane-wave PAW code, using PBE, a GGA functional, with spin. DFT starts from a learned potential's guess (PET-MAD or PET-OMat) where that lies near the starting structure, and from the starting structure too where the guess goes far. A few collinear magnetic orders are tried wherever a moment survives, and the relaxation keeps the starting symmetry unless such an order lowers it. All this is at 0 K, for perfectly ordered crystals, without zero-point energy, spin–orbit coupling, a Hubbard U or long-range dispersion forces."}, "values": {"volume_Å3_per_atom": 18.33, "density_g_per_cm3": 4.05, "formation_energy_eV_per_atom": -2.32, "band_gap_eV": 4.48, "least_direct_gap_eV": 4.75, "magnetic_order": "none"}, "structure": {"cell": {"a": 7.136, "b": 7.84, "c": 5.243}, "sites": [["Sb", "4b", 0.25, 0.2213, 0], ["F", "4b", 0.25, 0.4491, 0.1568], ["F", "8c", 0.0608, 0.3033, 0.7485]], "relaxed_in": "PBE", "starting_structure": "a measured one from the Crystallography Open Database", "before_relaxation": {"space_group": "Ama2", "cell": {"a": 7.26, "b": 7.46, "c": 4.95}, "sites": [["Sb", "4b", 0.25, 0.2138, 0], ["F", "4b", 0.25, 0.4474, 0.153], ["F", "8c", 0.0685, 0.294, 0.7398]]}}, "measured": ["Measured at an unlisted temperature: a = 7.260 Å, b = 7.460 Å and c = 4.950 Å (Journal of the Chemical Society A: Inorganic, Physical, Theoretical, page 2751, 1970; COD 1527327). The relaxed volume is 9.4% larger. In the measured cell, the relaxed fractional coordinates put every atom within 0.10 Å of its measured place."], "notes_on_the_results": {"notes": ["Relaxed SbF₃: space group Ama2, 8 atoms in the primitive cell, 18.33 Å³ per atom, 4.05 g/cm³", "Neighbours: Sb has 6 F (3 at 1.97 to 1.99 and 3 at 2.58 to 2.79 Å) [SbF₃ trigonal pyramid]. F1 has 2 Sb at 1.97 and 2.79 Å (165° apart). F2 has 2 Sb at 1.99 and 2.58 Å (153° apart).", "The strongest bonds, judged by their lengths, form separate SbF₃ groups, and the shortest contact between those is Sb–F at 2.58 Å.", "Formation energy: −2.320 eV per atom, from rhombohedral Sb (space group R-3m) and F₂ molecules.", "Magnetism: no moments survive from a start with parallel spins.", "Band gap (PBE): 4.48 eV, indirect, from the zone-boundary point k = (0, 1, 0) to Γ. The least direct gap is 4.75 eV, at the zone-boundary point k = (0, 1, 0). Here k is in the reciprocal axes of the conventional cell."]}, "run_times": {"this_calculation": ["PBE single point (8 atoms, 96 k-points, spin-polarised): 9 s on 4 vCPUs (AMD EPYC).", "PBE relaxation, 3 runs (8 atoms): from 8 s (60 k-points, 2 steps) to 18 s (96 k-points, 11 steps) on 4 vCPUs (AMD EPYC), summing to 39 s.", "PBE single point with band energies, 3 runs (8 atoms, 60 k-points): from 5 s (bands at 8 k-points) to 14 s (bands at 98 k-points) on 4 vCPUs (AMD EPYC), summing to 27 s.", "Together these used 5.0 vCPU-minutes."]}}